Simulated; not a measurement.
{"formula": "Ru2Si", "space_group": "Pnma", "property": "relaxed structure and formation energy", "method": {"name": "r²SCAN", "program": "dft", "known_error": "On alloys and other crystals with few anions or none in our tests, it missed measured formation enthalpies by 0.05 eV per atom and volumes by 1.5% on average."}, "notes": ["A learned potential took the relaxation's first steps, and DFT finished it. No distortion of lower symmetry was looked for, except any that an order of spins or orbitals brings, so the crystal may be unstable against one.", "The hull is built from a list of measured and predicted phases of these elements, in the same method. Most of those were relaxed by a learned potential and then loosely by DFT, which in a few left the potential's cell as it was.", "In our tests the cohesive energies of 22 transition metals missed by 0.4 eV per atom on average, and a compound carries its elements' errors in proportion.", "The states at the Fermi level are averaged over about 0.1 eV.", "A label such as Ru1 counts that element's sites, in the structure's order.", "The formation energy is relative to hcp Ru and diamond Si.", "Our list of phases has no other structure of this formula, so none was compared."], "structure": {"cell": {"a": 5.263, "b": 4.004, "c": 7.394}, "sites": [["Ru", "4c", 0.0142, 0.25, 0.2124], ["Ru", "4c", 0.1671, 0.25, 0.5651], ["Si", "4c", 0.2003, 0.25, 0.9021]], "relaxed_in": "r²SCAN", "before_relaxation": {"source": "a calculated one from the Materials Project", "space_group": "Pnma", "cell": {"a": 5.274, "b": 4.01, "c": 7.398}, "sites": [["Ru", "4c", 0.0139, 0.25, 0.2122], ["Ru", "4c", 0.1665, 0.25, 0.5653], ["Si", "4c", 0.2004, 0.25, 0.9023]]}}, "values": {"formation_energy_eV_per_atom": -0.4, "energy_above_hull_meV_per_atom": 39, "cohesive_energy_eV_per_atom": 6.15, "band_gap_eV": 0.0, "states_at_fermi_level_per_eV_per_atom": 0.73, "unenhanced_sommerfeld_coefficient_mJ_per_K2_per_mol_of_atoms": 1.71, "density_g_per_cm3": 9.81, "volume_Å3_per_atom": 12.99, "magnetic_order": "none", "dimensions_of_bonding": 3, "is_polar": false, "nearest_neighbours_Å": {"Ru–Si": 2.44}, "neighbours": {"Ru1": "5 Si (2 at 2.45, 1 at 2.49 and 2 at 2.87 Å) and 8 Ru at 2.69 to 2.83 Å", "Ru2": "5 Si (4 at 2.44 to 2.50 and 1 at 2.82 Å) and 8 Ru at 2.73 to 2.83 Å", "Si": "10 Ru (7 at 2.44 to 2.50 and 3 at 2.82 to 2.87 Å)"}, "shortest_distances_of_other_pairs_Å": {"Si–Si": 3.25}, "lowest_mixture_of_other_formulas": [{"formula": "RuSi", "space_group": "P2_13", "share_of_atoms": 0.667, "formation_energy_eV_per_atom": -0.66, "structure_is_from": "the Materials Project"}, {"formula": "Ru", "share_of_atoms": 0.333}], "energy_above_that_mixture_meV_per_atom": 39}, "measured": ["Measured: density 9.75 g/cm³ (orthorhombic)."], "notes_on_the_results": {"notes": ["The relaxed crystal is itself among the listed phases, one from the Materials Project, and the Materials Project or the COD lists a sample in its space group.", "No lower state came from starting with parallel or opposed spins."]}, "run_times": {"relaxation_and_ground_state": ["r²SCAN single point, 10 runs (12 atoms): from 8 s (210 k-points, light settings) to 2.4 min (210 k-points, spin-polarised, light settings) on 4 vCPUs, summing to 9.6 min.", "r²SCAN single point (12 atoms, 210 k-points, spin-polarised, light settings): 21 s on 16 vCPUs (AMD EPYC).", "r²SCAN relaxation (12 atoms, 315 k-points, 8 steps): 49 s on 16 vCPUs (Intel Xeon).", "r²SCAN single point with band energies (12 atoms, 280 k-points, bands at 250 k-points): 10 s on 16 vCPUs (AMD EPYC).", "Together these used 60 vCPU-minutes."]}}